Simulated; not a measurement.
{"formula": "Mg2Pd4AuSb", "space_group": "R-3m", "property": "plasma frequency and Fermi velocity", "method": {"name": "r²SCAN", "program": "The DFT code and BoltzTraP2 26.3.1", "known_error": "In our tests on 28 metals, its plasma frequencies missed the measured ones by 13% in the median and were mostly too high, most of all in the magnets Fe and FeSn, at 1.7 and 2.6 times the measured."}, "notes": ["BoltzTraP2 interpolated the bands from 2891 irreducible k-points. The sums over the Fermi surface are at 300 K, without spin–orbit coupling. The plasma frequency is Drude's, unscreened. All electrons are taken to have one mean free path λ, which isn't calculated. Correlations that make electrons heavier are left out."], "values": {"plasma_frequency_eV": 5.36, "rms_fermi_velocity_1e5_m_per_s": 7.16, "resistivity_times_mean_free_path_1e-16_ohm_m2": 12.7, "lowest_plasma_frequency_eV": 4.38, "highest_plasma_frequency_eV": 5.79, "resistivity_times_mean_free_path_along_best_axis_1e-16_ohm_m2": 11.2, "resistivity_times_mean_free_path_along_worst_axis_1e-16_ohm_m2": 17.4}, "structure": {"cell": {"a": 4.527, "c": 22.233}, "sites": [["Mg", "6c", 0, 0, 0.2578], ["Pd", "6c", 0, 0, 0.1295], ["Pd", "6c", 0, 0, 0.3793], ["Au", "3a", 0, 0, 0], ["Sb", "3b", 0, 0, 0.5]], "relaxed_in": "r²SCAN", "starting_structure": "a calculated one from the Alexandria database"}, "ground_state": {"method": "r²SCAN", "program": "dft", "energy_above_hull_meV_per_atom": 40, "magnetic_order": "none"}, "notes_on_the_results": {"notes": ["The plasma frequency is 5.79 eV in the ab plane and 4.38 along c, with a root mean square of 5.36. On their own k-mesh, these sums have 0.35 states per eV and atom at the Fermi level.", "The resistivity times λ is 11.2 × 10⁻¹⁶ Ω m² in the ab plane and 17.4 along c, with a harmonic mean of 12.7."]}, "run_times": {"this_property": ["r²SCAN single point with band energies, 2 runs (8 atoms, 392 k-points): 20 s (bands at 58 k-points) and 32 s (bands at 169 k-points) on 4 vCPUs (AMD EPYC).", "r²SCAN single point with band energies, 9 runs (8 atoms, 392 k-points): from 11 s (bands at 320 k-points) to 28 s (bands at 1,248 k-points) on 16 vCPUs (AMD EPYC), summing to 2.4 min.", "BoltzTraP2, band interpolation and Boltzmann transport, 5 runs (8 atoms, 5 bands): from 7 s (396 irreducible k-points) to 62 s (2,891 irreducible k-points) on 4 vCPUs (AMD EPYC), summing to 98 s.", "Together these used 49 vCPU-minutes."]}}